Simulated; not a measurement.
{"formula": "CaGdNi2Zn", "space_group": "Imm2", "property": "orbital make-up of the electronic states", "method": {"name": "r²SCAN, with Löwdin's projections of the states", "program": "our DFT code", "known_error": "In our tests on 61 crystals, our DFT code and VASP agreed within 0.05 eV on a centre and 1 point on a share nine times in ten, but another choice of orbitals often changes a share by 10 to 60% of itself, and typically moves a centre by 0.1 eV, or by 0.3 for an early metal's d and 0.7 for a metal's p."}, "notes": ["Our DFT code projects the states on free atoms' orbitals, made orthogonal by Löwdin's method, and our own script averages over energy, so counts and shares are approximate.", "A shell's centre is the mean energy of the middle 80% of its filled states, over all its element's atoms, and its marks are the means around their 10% and 90% points. Its count includes its share of the bonds, so a formally empty shell has one too.", "In our tests against measurement (in arXiv:1505.05245 and arXiv:2007.11150), r²SCAN put the d states of Zn and Cd 1.6 to 3.2 eV too high.", "r²SCAN puts Gd's filled 4f states about 3 eV too high, and its empty ones too low.", "Energies are from the Fermi level, and states are counted down to −12 eV, or −17 for Gd 5d and Zn 3d. A shell may have gaps between its marks, so its centre is a mean and needn't be a level. Weight in a distant band can pull a mark far out, and the centre too.", "Densities of states are of both spins, and are converged to about 5%, except beside narrow peaks and in dips. Those at the Fermi level are averaged over about 0.1 eV, so beside a steep edge they take in its tail.", "The rest of the states lies in shells that aren't named, such as most elements' outer s, or in no orbital, as between the atoms. Most metals' empty p shells aren't projected on, so their neighbours' counts and shares take in part of that weight.", "The empty d shell of Ca is projected on for the shares, and not for the counts.", "The d shells of Ca and Gd are wide enough to take in part of the neighbours' states, so their weight in the filled states and at the Fermi level can be too high.", "These states are calculated without spin–orbit coupling, which would split Gd 4f.", "The remaining notes are on the crystal's structure and ground state.", "r²SCAN can choose the wrong magnetic order in a metal."], "structure": {"cell": {"a": 4.114, "b": 5.377, "c": 8.425}, "sites": [["Ca", "2a", 0, 0, 0], ["Gd", "2a", 0, 0, 0.3982], ["Ni", "4d", 0, 0.2623, 0.7026], ["Zn", "2b", 0, 0.5, 0.1972]], "relaxed_in": "r²SCAN", "starting_structure": "a calculated one from the Open Quantum Materials Database"}, "values": {"filled_shells": {"Gd 5d": {"electrons_per_atom": 2.6, "centre_eV": -2.14, "lower_mark_eV": -4.6, "upper_mark_eV": -0.4}, "Gd 4f": {"electrons_per_atom": 7.1, "centre_eV": -5.34, "lower_mark_eV": -5.4, "upper_mark_eV": -5.3}, "Ni 3d": {"electrons_per_atom": 9.0, "centre_eV": -1.8, "lower_mark_eV": -2.5, "upper_mark_eV": -1.0}, "Zn 3d": {"electrons_per_atom": 10.0, "centre_eV": -7.3, "lower_mark_eV": -7.4, "upper_mark_eV": -7.2}}, "states_at_the_fermi_level_per_eV_per_atom": 0.41, "mean_states_per_eV_per_atom_in_ranges_from_the_fermi_level": {"−1.5 to 0 eV": 0.88, "−0.3 to 0 eV": 0.44, "0 to 0.3 eV": 0.57, "0 to 1.5 eV": 0.77}, "shares_at_the_fermi_level_percent": {"Gd 5d": 30, "Ni 3d": 25, "Ca 3d": 14, "Gd 4f": 1, "the rest": 30}, "states_at_the_fermi_level_per_eV_per_atom_of_its_element": {"Ca 3d": 0.29, "Gd 5d": 0.62, "Gd 4f": 0.024, "Ni 3d": 0.26, "Zn 3d": 0.008}}, "ground_state": {"method": "r²SCAN", "program": "our DFT code", "energy_above_hull_meV_per_atom": 31, "magnetic_order": "antiferromagnetic"}, "notes_on_the_results": {"notes": ["Within 1.5 eV of the Fermi level the density of states, per eV and atom and averaged over about 0.1 eV, is highest (2.36) at the lower end of that range. Within 1.5 eV of the Fermi level it is lowest (0.39) at −0.05 eV."]}, "run_times": {"this_property": ["Our DFT code, r²SCAN single point with density of states, 2 runs (20 atoms, 147 k-points, 845-point k-mesh for the density of states, spin-polarised): 9.2 to 11 min each on 16 vCPUs (Intel Xeon).", "Of these, the runs added for the analysis of the shells (methods run: r²SCAN) used 2.8 vCPU-hours.", "Of these, the runs added for the analysis of the Fermi level (methods run: r²SCAN) used 2.4 vCPU-hours.", "A calculation may also rest on runs that weren't added for it."]}}